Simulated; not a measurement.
{"formula": "BaPm2PtO5", "space_group": "P4/mbm", "property": "refractive index and optical absorption", "method": {"name": "r²SCAN by independent particles, moved to HSE06's gap, without excitons, local fields, phonons or spin–orbit coupling", "program": "our DFT code", "known_error": "We have no test with 4f electrons held in the core, and in our tests on 54 other crystals with direct gaps over 1.2 eV, it missed the refractive index measured below the gap by 3% on average."}, "notes": ["If p, d or f levels of Pt form a band edge, spin–orbit coupling mixes them, which can brighten a weak or forbidden transition, though not one that parity forbids, and can shrink the spread between polarisations. The 4f electrons of Pm are held in the core, so every transition from or to them is missing, and the real crystal can absorb light below these onsets.", "If this gap lies between the filled and the empty d levels of Pt, excitations within that shell can absorb light far below it.", "The onsets share the error of HSE06's gap. We have no test on such crystals, and in our tests on nine compounds of Pd, Pt or Ir without moments, none an oxide, fluoride or chloride, HSE06 missed the measured gap by 0.3 eV on average, either way.", "The remaining notes are on the crystal's structure and ground state.", "Pm is calculated as trivalent, with its 4f electrons held in the core, so their moment and levels are left out. Its PAW file is pslibrary's, regenerated with an added f projector that was set by agreement with VASP.", "The gap in r²SCAN is usually too narrow, but the 4f levels that are left out, above all Pr's and Tb's, can really lie inside a wide gap, and make the real one narrower still.", "With spin–orbit coupling a gap in r²SCAN is usually too narrow, so it needn't be nearer the real one than the gap without.", "The ground state's values with spin–orbit coupling are our DFT code's without it, plus the changes that VASP finds in r²SCAN, since our DFT code can't add it with our PAW files that hold 4f electrons in the core."], "caution": "Some of these results are doubtful; see the notes after them.", "structure": {"cell": {"a": 6.73, "c": 5.926}, "sites": [["Ba", "2a", 0, 0, 0], ["Pm", "4h", 0.1733, 0.6733, 0.5], ["Pt", "2d", 0, 0.5, 0], ["O", "2b", 0, 0, 0.5], ["O", "8k", 0.3603, 0.8603, 0.2543]], "relaxed_in": "r²SCAN", "starting_structure": "a guess, made by putting other elements into another crystal's structure, and relaxing or resizing it with learned potentials"}, "values": {"refractive_index_at_long_wavelengths": 2.21, "electronic_permittivity": 4.9, "refractive_index_at_589_nm": 2.28, "refractive_index_at_589_nm_by_polarisation": {"across c": 2.26, "along c": 2.31}, "birefringence_at_long_wavelengths": 0.036, "birefringence_at_589_nm": 0.045, "abbe_number": 25, "onset_of_direct_absorption_at_1_per_μm_eV": 3.98, "onset_above_band_gap_eV": 0.15, "onset_of_direct_absorption_at_10_per_μm_eV": 4.3, "direct_absorption_at_589_nm_per_μm": 0, "efficiency_of_an_ideal_solar_cell_0.5_μm_thick_by_direct_absorption_percent": 0.0}, "ground_state": {"method": "r²SCAN", "program": "our DFT code", "energy_above_hull_meV_per_atom": 0, "magnetic_order_without_4f_moments": "none"}, "notes_on_the_results": {"notes": ["Every transition is moved up by 0.92 eV, which makes the least direct gap 3.98 eV, as in HSE06. The band gap in HSE06 is 3.83 eV, and without phonons nothing is absorbed between the two.", "The transition across r²SCAN's least direct gap, at M, is weak: its Kane energy 2|p|²/m is 0.76 eV, as a mean over polarisations (0.00 across c and 2.3 along c). Several states lie at each end, and the Kane energy is summed over those at one end. The first transition at that point whose mean Kane energy is 1 eV or more lies 0.17 eV higher.", "Some polarisation reaches 1 per μm at 3.98 eV, and at 4.15 eV all of them do, a spread of 0.17 eV. By axis, it is first reached at 4.15 eV across c and 3.98 eV along c.", "Up to 11 eV, the mean ε₂, smoothed by 0.1 eV, has peaks of 4.3 at 5.8 eV, 6.6 at 6.8 eV and 6.5 at 8.7 eV.", "Spin–orbit coupling, which is left out, narrows the least direct gap by an estimated 0.16 eV, and may move the onsets by as much.", "The remaining notes are on the crystal's structure and ground state.", "The ground state's band edges weren't searched for again with spin–orbit coupling, so its gap with that may be too wide."]}, "run_times": {"this_property": ["Our DFT code, HSE06 single point with band energies (18 atoms, 36 k-points, bands at 6 k-points): 3.1 min on 16 vCPUs (Intel Xeon).", "Our DFT code, r²SCAN single point with independent-particle optics (18 atoms, 72 k-points, 36-point k-mesh for the optics, 177 bands, k·p interpolation between the k-points): 96 s on 4 vCPUs (Intel Xeon).", "Our DFT code, r²SCAN single point with independent-particle optics (18 atoms, 72 k-points, 1 k-point for the optics, 70 empty bands): 32 s on 4 vCPUs (Intel Xeon).", "Together these used 59 vCPU-minutes."]}}